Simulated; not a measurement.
{"formula": "Na2ZrTeS2", "space_group": "C2/m", "property": "band gap", "method": {"name": "HSE06, without phonons or spin–orbit coupling, but for the values that name the coupling", "program": "dft", "known_error": "In our tests on 150 semiconductors to which it gave 1 to 4 eV, HSE06 missed the measured gap by 0.3 eV on average, and was up to about 1 eV too narrow in ionic ones."}, "notes": ["HSE06's band edges were sought on its k-mesh, at points where the ground state's bands lie at or near their edges, and where its own levels pointed to a narrower gap. So a place that symmetry doesn't fix is usually taken from those bands, and is only rough.", "The change that spin–orbit coupling makes to the gap is from HSE06 made self-consistent with it.", "In our tests on 16 gaps under 4 eV, HSE06 with the coupling was 0.2 eV narrower than measured on average, and it can be 1 eV narrower in an ionic crystal.", "Coordinates of k are in the reciprocal axes of the conventional cell."], "structure": {"cell": {"a": 6.869, "b": 12.365, "c": 7.406, "beta": 109.81}, "sites": [["Na", "2a", 0, 0, 0], ["Na", "2d", 0, 0.5, 0.5], ["Na", "4g", 0, 0.3239, 0], ["Zr", "4h", 0, 0.1854, 0.5], ["Te", "4i", 0.229, 0, 0.7361], ["S", "8j", 0.2392, 0.1836, 0.2902]], "relaxed_in": "r²SCAN", "starting_structure": "a calculated one from the Open Quantum Materials Database"}, "values": {"band_gap_eV": 1.67, "gap_type": "indirect", "valence_top_at": "Γ", "conduction_bottom_at": "near k = (0.55, 0.18, −0.32)", "least_direct_gap_eV": 2.0, "least_direct_gap_at": "zone-boundary point k = (0.5, 0.5, −0.5)", "band_gap_with_spin_orbit_eV": 1.59, "least_direct_gap_with_spin_orbit_eV": 1.93}, "ground_state": {"method": "r²SCAN", "program": "dft", "energy_above_hull_meV_per_atom": 36, "band_gap_eV": 1.22, "band_gap_with_spin_orbit_eV": 1.15, "magnetic_order": "none"}, "run_times": {"this_property": ["HSE06 single point with band energies, 2 runs (12 atoms, bands at 2 k-points): 10 s (18 k-points) and 15 s (4×4×4 k-mesh) on 16 vCPUs.", "HSE06+SOC single point with band energies (12 atoms, 18 k-points, bands at 2 k-points): 60 s on 16 vCPUs (AMD EPYC).", "Together these used 23 vCPU-minutes."]}}